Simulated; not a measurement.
{"material": "amorphous SiO₂/largely crystalline HfO₂ with an oxide layer of Pr, at 10.9×10¹⁴ cations/cm²", "family": "thinner and thicker dipole layers between amorphous silica and largely crystalline hafnia", "design": {"dopant": "Pr", "codopant": null, "share": 50, "cations": 12}, "added_cations_1e14_per_cm2": {"Pr": 10.88}, "method": "Learned potentials made this structure. NEP89 quenched the two films, and PET-MAD relaxed them, and then, with every mass set to 25 u, melted the middle of the stack at 5000 K, held it at 3200 K for 4.5 ps, cooled it to 1400 K in 9 ps and then to 100 K, and relaxed it. r²SCAN in our DFT code at 500 eV (PAW, Γ point, dipole correction) then relaxed it for up to 12 steps, towards 0.12 eV/Å. Atoms tagged 0 stayed where the potentials put them, and those tagged 2 moved as one body. The undoped stacks' and crystalline oxides' values were calculated beforehand in our DFT code, with the same PAW files. A threshold shift is the vacuum step of a blank, which is the same stack with a layer of HfO₂, less this stack's. The learned potential is poor for open 4f shells, so it melted La in place of Pr, and only the DFT relaxation tells the two apart. There Pr is trivalent, with its 4f electrons held in the core, so their levels are left out of the gap. The blank's layer has as many cations as this one. What HSE06 adds to the blank is taken from a blank with eight. No cell was tested for whether bonds still join the silica to the hafnia.", "check_against_measurements": "At this dose the method failed its check. With La, Al and Y, mean shifts from the blank were 0.37 V off, where predicting no shift gives 0.29, though the three came out in the measured order. From the stack with no layer, which wasn't the check's zero, they were 0.20 V off. The measured values were interpolated or scaled from other doses, and the other elements and quantities are unchecked at this one. No measured shift was compared for Pr.", "limits": "There is no silicon channel, gate metal or fixed charge, and the layer was put at the interface by hand. The potentials have no explicit long-range electrostatics. PET-MAD's energies favour large dipoles more than r²SCAN's do, so it probably exaggerates differences between layers. The slab's free faces can set its gap. The melt's height is fixed by an assumed volume for each oxide, which the added thickness mostly repeats.", "note": "This is one small glass. Its step scatters from glass to glass by 0.6 to 1.2 V, depending on the layer, so only the mean of many is a prediction. A state's shares are as our DFT code divides it among the atoms, and another division would give other shares.", "caution": "Some of these results are doubtful; see the notes after them.", "zero_of_the_shifts": "The blank only adds HfO₂ to HfO₂, which should shift nothing, yet its vacuum step lies 0.41 ± 0.05 V from that of the stack with no layer, for an unknown cause. So the zero of these shifts is unsure by about that much, and those from the blank were mostly more negative than the measured ones.", "threshold_shift_of_all_cells_V": {"mean": -0.858, "standard_error": 0.08, "cells": 127, "mean_from_the_stack_with_no_layer": -0.445}, "r2SCAN": {"vacuum_step_hafnia_less_silica_eV": 0.447, "slab_gap_eV": 3.707, "highest_filled_state_shares": {"O": 0.95, "Si": 0.0, "Hf": 0.05, "Pr": 0.0}, "lowest_empty_state_shares": {"O": 0.67, "Si": 0.17, "Hf": 0.02, "Pr": 0.14}, "threshold_shift_V": -2.534, "largest_force_left_eV_per_angstrom": 0.07, "dopants": {"Pr": {"effective_coordination_number": 5.86, "oxygen_bond_angstrom": 2.45, "share_of_its_oxygens_on_Si": 0.33, "share_of_its_oxygens_on_Hf": 0.57}}, "Si_O_Si_bridges": 42, "oxygens_on_one_Si": 12, "O_O_bonds": 0}, "structure_from_the_learned_potentials": {"cell_angstrom": [10.5, 10.5, 31.0], "elements": "O O Si O Si O O O O O Si Si O O O O O O O Si O O Si O O O O O Si O O O O Si O Si O Si O O Si O O O Si O O O Si O Si Si Si Si Si O O O O O O O O O Si Si Si Si O Si O Si O O O Hf O O O O O O O Hf Hf O O O O O Hf Hf O O O O O O Hf Hf O O Hf O Hf O O Hf Hf O Hf Hf O O Hf O Hf O O Hf O O O O O O Hf O Hf O O Hf O O O Hf O Hf Hf O O Hf Hf O Pr O Pr Pr O O Pr Pr O Pr Pr O Pr Pr O O O O Pr O O O Pr O O O Pr O O O", "tags": "111011001000011111000100110010101011101010011011010000000011000001111111212212121112222111212211112111111221122112221222212122221122111211222112111111111111111111111111111111", "positions_angstrom": [[3.414, 3.443, 12.83], [10.465, 3.865, 9.545], [2.209, 0.451, 9.48], [2.556, 7.418, 8.717], [4.526, 2.282, 13.27], [4.419, 0.884, 12.505], [2.048, 0.667, 7.89], [3.734, 3.728, 5.956], [1.266, 9.663, 9.794], [0.396, 8.59, 7.672], [4.088, 7.032, 8.366], [5.14, 9.681, 6.837], [4.251, 5.845, 7.279], [2.346, 9.786, 12.621], [4.645, 8.75, 12.059], [8.304, 3.914, 13.301], [0.593, 7.299, 10.251], [2.552, 6.0, 12.067], [7.866, 5.01, 7.567], [4.957, 4.532, 6.641], [5.914, 10.472, 8.039], [8.079, 0.021, 9.474], [1.022, 4.642, 8.53], [4.654, 8.32, 7.576], [7.741, 2.207, 11.074], [6.373, 8.856, 10.166], [7.579, 8.41, 7.868], [7.849, 2.363, 8.306], [0.42, 2.561, 10.466], [9.134, 9.117, 5.795], [0.294, 2.572, 12.068], [1.551, 3.405, 7.618], [6.974, 4.591, 9.848], [1.189, 8.236, 9.02], [5.371, 4.151, 19.67], [1.251, 5.984, 11.017], [6.556, 6.666, 11.551], [7.139, 3.821, 8.386], [4.813, 4.719, 11.264], [9.204, 5.132, 5.424], [3.801, 5.013, 12.485], [6.347, 9.361, 5.762], [3.873, 10.435, 6.164], [1.962, 5.184, 9.745], [6.184, 8.323, 11.66], [7.524, 7.031, 5.681], [7.191, 8.726, 12.816], [1.878, 1.883, 10.159], [2.306, 0.413, 6.306], [3.595, 10.461, 10.215], [7.704, 5.474, 6.018], [7.001, 9.549, 8.862], [0.225, 5.644, 5.812], [2.143, 3.384, 6.076], [7.676, 8.526, 6.242], [5.615, 3.677, 7.857], [6.231, 4.824, 5.612], [2.024, 1.841, 5.573], [5.026, 6.604, 9.574], [9.931, 1.45, 9.859], [0.423, 7.21, 5.356], [0.58, 5.734, 7.405], [1.295, 9.807, 5.64], [1.266, 4.502, 5.247], [0.193, 8.676, 6.08], [5.888, 5.597, 10.484], [7.728, 2.478, 12.718], [8.35, 1.573, 9.697], [0.068, 5.465, 11.962], [0.005, 8.033, 15.26], [6.091, 2.751, 13.088], [3.69, 10.099, 11.815], [9.238, 6.856, 23.918], [4.787, 1.466, 19.423], [7.488, 9.609, 25.692], [5.741, 8.32, 25.312], [0.696, 5.988, 22.028], [2.242, 4.336, 23.728], [4.333, 2.233, 14.87], [3.992, 1.926, 25.751], [8.259, 4.946, 19.628], [2.777, 0.723, 17.186], [4.086, 0.358, 22.075], [9.244, 3.077, 25.316], [0.49, 0.492, 24.218], [5.746, 4.328, 23.732], [0.494, 1.926, 25.745], [2.011, 7.95, 18.427], [2.641, 2.671, 20.954], [6.516, 2.643, 21.545], [9.239, 8.321, 25.311], [9.303, 5.869, 21.08], [3.985, 9.61, 25.686], [7.489, 7.168, 25.739], [0.324, 6.544, 14.658], [3.266, 8.283, 21.031], [3.982, 5.268, 22.024], [0.647, 8.675, 21.234], [7.49, 5.737, 24.212], [9.374, 9.713, 21.513], [7.513, 0.088, 22.05], [9.16, 0.196, 16.733], [5.804, 0.889, 21.182], [9.674, 4.681, 17.377], [1.653, 7.284, 20.25], [3.987, 7.17, 25.738], [3.99, 4.366, 25.684], [2.023, 4.406, 21.517], [2.245, 9.986, 21.586], [0.486, 9.612, 25.683], [3.988, 5.739, 24.212], [2.711, 1.984, 19.123], [6.364, 9.977, 19.775], [7.494, 1.924, 25.753], [3.991, 0.492, 24.224], [0.492, 4.367, 25.68], [5.917, 2.785, 18.232], [5.744, 9.579, 23.734], [2.241, 6.859, 23.914], [5.744, 3.074, 25.319], [2.243, 1.606, 23.93], [10.497, 4.021, 20.658], [5.74, 6.853, 23.922], [10.244, 6.687, 19.476], [2.238, 9.582, 23.728], [9.242, 4.331, 23.729], [2.243, 3.078, 25.314], [5.743, 1.603, 23.937], [5.826, 4.436, 21.582], [2.207, 0.129, 19.679], [9.241, 1.607, 23.932], [7.492, 0.489, 24.225], [7.303, 5.729, 22.035], [1.189, 1.786, 14.748], [2.377, 5.398, 19.752], [2.239, 8.322, 25.308], [5.001, 9.274, 15.499], [7.909, 0.137, 18.255], [0.489, 5.741, 24.206], [7.495, 4.365, 25.687], [9.234, 9.582, 23.732], [9.593, 3.448, 18.941], [2.697, 2.392, 16.012], [0.49, 7.171, 25.734], [6.336, 4.658, 14.877], [3.438, 6.654, 16.4], [4.372, 5.782, 18.347], [0.345, 3.988, 13.944], [1.29, 9.036, 15.29], [7.172, 8.936, 17.335], [8.712, 6.764, 13.047], [3.456, 7.928, 14.575], [4.527, 5.738, 13.716], [0.334, 0.267, 13.431], [0.73, 9.958, 17.786], [9.408, 10.234, 19.539], [7.276, 9.866, 15.109], [6.138, 8.042, 21.349], [8.345, 1.225, 13.527], [1.831, 4.177, 15.701], [7.668, 6.393, 14.989], [8.484, 7.889, 21.224], [1.165, 5.902, 17.196], [0.462, 0.442, 22.134], [7.891, 2.243, 18.783], [6.253, 4.486, 17.124], [8.101, 6.599, 17.888], [3.762, 3.183, 17.658], [10.042, 7.789, 16.796], [5.943, 7.106, 19.268], [4.761, 9.733, 17.818], [6.225, 1.007, 17.15], [9.452, 8.773, 14.245], [0.862, 2.459, 18.391]]}, "structure_after_r2SCAN": {"cell_angstrom": [10.5, 10.5, 31.0], "elements": "O O Si O Si O O O O O Si Si O O O O O O O Si O O Si O O O O O Si O O O O Si O Si O Si O O Si O O O Si O O O Si O Si Si Si Si Si O O O O O O O O O Si Si Si Si O Si O Si O O O Hf O O O O O O O Hf Hf O O O O O Hf Hf O O O O O O Hf Hf O O Hf O Hf O O Hf Hf O Hf Hf O O Hf O Hf O O Hf O O O O O O Hf O Hf O O Hf O O O Hf O Hf Hf O O Hf Hf O Pr O Pr Pr O O Pr Pr O Pr Pr O Pr Pr O O O O Pr O O O Pr O O O Pr O O O", "tags": "111011001000011111000100110010101011101010011011010000000011000001111111212212121112222111212211112111111221122112221222212122221122111211222112111111111111111111111111111111", "positions_angstrom": [[3.434, 3.437, 12.68], [10.473, 3.864, 9.54], [2.209, 0.45, 9.48], [2.556, 7.418, 8.717], [4.553, 2.299, 13.15], [4.506, 0.898, 12.369], [2.048, 0.667, 7.89], [3.734, 3.728, 5.956], [1.263, 9.662, 9.785], [0.396, 8.59, 7.672], [4.088, 7.032, 8.366], [5.14, 9.681, 6.837], [4.251, 5.845, 7.279], [2.354, 9.867, 12.503], [4.662, 8.751, 12.019], [8.292, 3.968, 13.175], [0.564, 7.282, 10.218], [2.57, 6.038, 11.979], [7.866, 5.01, 7.567], [4.957, 4.532, 6.641], [5.914, 10.472, 8.039], [8.115, 0.002, 9.441], [1.022, 4.642, 8.53], [4.654, 8.32, 7.576], [7.769, 2.223, 10.991], [6.348, 8.851, 10.127], [7.579, 8.41, 7.868], [7.849, 2.363, 8.306], [0.426, 2.559, 10.485], [9.134, 9.117, 5.795], [0.258, 2.569, 12.074], [1.551, 3.405, 7.618], [7.011, 4.612, 9.83], [1.189, 8.236, 9.02], [5.782, 4.051, 19.295], [1.245, 5.972, 10.991], [6.575, 6.657, 11.525], [7.139, 3.821, 8.386], [4.785, 4.703, 11.116], [9.204, 5.132, 5.424], [3.79, 5.006, 12.357], [6.347, 9.361, 5.762], [3.873, 10.435, 6.164], [1.976, 5.187, 9.716], [6.198, 8.313, 11.617], [7.524, 7.031, 5.681], [7.286, 8.757, 12.669], [1.889, 1.878, 10.174], [2.306, 0.413, 6.306], [3.624, 10.438, 10.128], [7.704, 5.474, 6.018], [7.001, 9.549, 8.862], [0.225, 5.644, 5.812], [2.143, 3.384, 6.076], [7.676, 8.526, 6.242], [5.615, 3.677, 7.857], [6.231, 4.824, 5.612], [2.024, 1.841, 5.573], [5.073, 6.636, 9.538], [9.972, 1.449, 9.803], [0.423, 7.21, 5.356], [0.58, 5.734, 7.405], [1.295, 9.807, 5.64], [1.266, 4.502, 5.247], [0.193, 8.676, 6.08], [5.903, 5.602, 10.446], [7.75, 2.521, 12.613], [8.391, 1.558, 9.655], [0.078, 5.43, 11.928], [0.136, 8.078, 15.027], [6.114, 2.795, 12.935], [3.72, 10.125, 11.739], [9.632, 6.796, 23.486], [5.135, 1.407, 19.067], [7.882, 9.549, 25.259], [6.134, 8.26, 24.879], [1.047, 5.903, 21.596], [2.636, 4.276, 23.296], [4.376, 2.26, 14.729], [4.386, 1.866, 25.318], [8.653, 4.898, 19.096], [3.14, 0.665, 16.89], [4.453, 0.341, 21.661], [9.638, 3.017, 24.884], [0.883, 0.432, 23.785], [6.14, 4.268, 23.299], [0.888, 1.866, 25.312], [2.327, 8.079, 18.046], [2.969, 2.641, 20.616], [6.949, 2.573, 21.132], [9.632, 8.261, 24.878], [9.696, 5.807, 20.564], [4.379, 9.55, 25.253], [7.883, 7.108, 25.306], [0.436, 6.587, 14.434], [3.688, 8.288, 20.565], [4.385, 5.226, 21.58], [1.036, 8.6, 20.917], [7.884, 5.677, 23.779], [9.767, 9.658, 21.092], [7.906, 0.003, 21.627], [9.435, 0.185, 16.3], [6.2, 0.833, 20.818], [9.987, 4.55, 16.729], [2.049, 7.314, 19.835], [4.381, 7.11, 25.305], [4.384, 4.306, 25.251], [2.422, 4.413, 21.094], [2.628, 9.955, 21.206], [0.879, 9.551, 25.25], [4.382, 5.679, 23.779], [3.113, 1.935, 18.812], [6.705, 9.922, 19.397], [7.888, 1.864, 25.32], [4.384, 0.432, 23.791], [0.885, 4.307, 25.247], [6.242, 2.716, 17.829], [6.138, 9.519, 23.301], [2.634, 6.799, 23.481], [6.138, 3.014, 24.886], [2.636, 1.546, 23.497], [10.89, 3.979, 20.083], [6.133, 6.792, 23.489], [10.688, 6.618, 19.012], [2.631, 9.522, 23.295], [9.636, 4.271, 23.296], [2.637, 3.018, 24.882], [6.137, 1.543, 23.504], [6.24, 4.36, 21.177], [2.483, 0.126, 19.33], [9.634, 1.547, 23.5], [7.885, 0.429, 23.792], [7.703, 5.677, 21.568], [1.167, 1.882, 14.746], [2.755, 5.428, 19.325], [2.633, 8.262, 24.875], [5.163, 9.215, 15.227], [8.237, 0.079, 17.865], [0.883, 5.681, 23.774], [7.888, 4.305, 25.254], [9.628, 9.522, 23.299], [9.928, 3.429, 18.394], [2.721, 2.486, 15.913], [0.884, 7.111, 25.301], [6.37, 4.717, 14.571], [3.674, 6.636, 16.167], [4.698, 5.665, 18.003], [0.254, 4.028, 14.092], [1.442, 9.055, 15.052], [7.458, 8.892, 16.976], [8.821, 6.809, 12.886], [3.559, 7.951, 14.355], [4.572, 5.79, 13.511], [0.348, 0.35, 13.409], [1.063, 10.02, 17.426], [9.778, 10.247, 19.131], [7.376, 9.927, 14.849], [6.566, 7.972, 20.906], [8.372, 1.271, 13.417], [2.093, 4.313, 15.411], [7.83, 6.399, 14.844], [8.893, 7.834, 20.719], [1.409, 6.039, 16.909], [0.838, 0.402, 21.704], [8.244, 2.206, 18.316], [6.545, 4.464, 16.773], [8.266, 6.568, 17.347], [4.095, 3.193, 17.381], [10.223, 7.842, 16.569], [6.284, 7.066, 18.814], [5.01, 9.648, 17.544], [6.528, 0.931, 16.769], [9.577, 8.796, 14.001], [1.35, 2.491, 17.773]]}, "notes_on_the_results": {"known_limit": "Where our DFT code holds a lanthanide's 4f shell in the core, it uses pslibrary's PAW files with an added f projector. That projector was set by agreement with VASP, so a repeat in VASP isn't wholly independent. "}, "run_times": ["melt and quench of 2 cells with the learned potential PET-MAD, 64 runs (174 atoms): 2,315 to 6,805 s each on 4 vCPUs (AMD EPYC, Intel Xeon).", "r²SCAN relaxation in our DFT code, 128 runs (174 atoms): 188 to 1,014 s each on 16 vCPUs (AMD EPYC, Intel Xeon).", "HSE06 single point in our DFT code, 4 runs (174 atoms): 614 to 946 s each on 16 vCPUs (AMD EPYC, Intel Xeon)."]}